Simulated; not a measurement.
{"formula": "La5GaSn2", "space_group": "I4/mcm", "property": "plasma frequency and Fermi velocity", "method": {"name": "r²SCAN", "program": "The DFT code and BoltzTraP2 26.3.1", "known_error": "In our tests on 28 metals, its plasma frequencies missed the measured ones by 13% in the median and were mostly too high, most of all in the magnets Fe and FeSn, at 1.7 and 2.6 times the measured."}, "notes": ["BoltzTraP2 interpolated the bands from 5280 irreducible k-points. The sums over the Fermi surface are at 300 K, without spin–orbit coupling. The plasma frequency is Drude's, unscreened. All electrons are taken to have one mean free path λ, which isn't calculated. Correlations that make electrons heavier are left out.", "These are the figures of the magnetic order that is given, and can change much with that order.", "The remaining notes are on the crystal's structure and ground state.", "r²SCAN can give a metal moments that are too large, or that the real one lacks, and can choose the wrong order."], "values": {"plasma_frequency_eV": 1.66, "rms_fermi_velocity_1e5_m_per_s": 2.11, "resistivity_times_mean_free_path_1e-16_ohm_m2": 43.8, "lowest_plasma_frequency_eV": 1.39, "highest_plasma_frequency_eV": 2.09, "resistivity_times_mean_free_path_along_best_axis_1e-16_ohm_m2": 32.0, "resistivity_times_mean_free_path_along_worst_axis_1e-16_ohm_m2": 53.6, "spin_polarisation_of_current_percent": 12}, "structure": {"cell": {"a": 12.695, "c": 6.471}, "sites": [["La", "4b", 0, 0.5, 0.25], ["La", "16k", 0.081, 0.2098, 0], ["Ga", "4a", 0, 0, 0.25], ["Sn", "8h", 0.1604, 0.6604, 0]], "relaxed_in": "r²SCAN", "starting_structure": "a calculated one from the Alexandria database"}, "ground_state": {"method": "r²SCAN", "program": "dft", "energy_above_hull_meV_per_atom": 5, "magnetic_order": "ferromagnetic"}, "notes_on_the_results": {"notes": ["The plasma frequency is 1.39 eV in the ab plane and 2.09 along c, with a root mean square of 1.66.", "The resistivity times λ is 53.6 × 10⁻¹⁶ Ω m² in the ab plane and 32.0 along c, with a harmonic mean of 43.8.", "The mean plasma frequency is 1.24 eV for the majority spin and 1.10 eV for the minority spin, which add in squares. In these sums the two spins have 0.52 and 0.25 states per eV and atom, with root-mean-square velocities of 1.92 and 2.45 × 10⁵ m/s. With one relaxation time, the current's spin polarisation is 12%, in favour of the majority spin."]}, "run_times": {"this_property": ["r²SCAN single point with band energies, 23 runs (16 atoms, 160 k-points, spin-polarised): from 44 s (bands at 26 k-points) to 3.8 min (bands at 660 k-points) on 16 vCPUs (AMD EPYC), summing to 60 min.", "BoltzTraP2, band interpolation and Boltzmann transport, 6 runs (16 atoms): from 3 s (21 bands, 26 irreducible k-points) to 34 s (21 bands, 1,881 irreducible k-points) on 4 vCPUs (AMD EPYC), summing to 57 s.", "BoltzTraP2, band interpolation and Boltzmann transport (16 atoms, 21 bands, 5,280 irreducible k-points): 2.8 min on 32 vCPUs (AMD EPYC).", "Together these used 18 vCPU-hours."]}}